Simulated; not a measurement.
{"formula": "Ca3LaMn2Ir2O12", "space_group": "P1", "property": "magnetic moments under pressure", "method": {"name": "r²SCAN+U (U = 1.7 eV on Mn), from cells of slightly less and more volume with the shape and atoms relaxed, at 0 K", "program": "dft", "known_error": "In our tests of r²SCAN on three strongly magnetic metals, the net moment's fall with pressure was within 12% of the measured one in two of them, but three times too small in YFe₂, and in 29 crystals whose d ln m/d ln V was 1 or more, another meta-GGA found no magnetic order in half, and typically differed by a factor of two in the rest."}, "notes": ["The values leave out spin–orbit coupling.", "The remaining notes are on the crystal's structure and ground state.", "The magnetic orders were compared without spin–orbit coupling, which is strong on Ir, and can change which is lowest.", "r²SCAN+U can choose the wrong magnetic order, or give one to a crystal that really has none."], "caution": "The crystal's structure or ground state is in some doubt; see the notes after the results.", "values": {"log_moment_slope_with_log_volume": 1.79, "hydrostatic_bulk_modulus_GPa": 130}, "structure": {"cell": {"a": 5.449, "b": 5.614, "c": 7.624, "alpha": 90.3, "beta": 90.19, "gamma": 88.32}, "sites": [["Ca", "1a", 0, 0, 0], ["Ca", "1a", 0.0228, 0.1137, 0.4999], ["Ca", "1a", 0.4965, 0.6169, 0.5014], ["La", "1a", 0.5208, 0.513, 0.002], ["Mn", "1a", 0.0116, 0.5578, 0.7442], ["Mn", "1a", 0.5116, 0.0581, 0.2562], ["Ir", "1a", 0.0123, 0.5569, 0.2554], ["Ir", "1a", 0.5111, 0.059, 0.747], ["O", "1a", 0.0891, 0.5852, -0.0028], ["O", "1a", 0.2015, 0.8424, 0.3016], ["O", "1a", 0.2218, 0.867, 0.7043], ["O", "1a", 0.3184, 0.3543, 0.3005], ["O", "1a", 0.3131, 0.3628, 0.7043], ["O", "1a", 0.418, 0.0771, 1.0033], ["O", "1a", 0.6079, 0.0274, 0.4997], ["O", "1a", 0.7161, 0.7622, 0.792], ["O", "1a", 0.7136, 0.7671, 0.2082], ["O", "1a", 0.798, 0.2525, 0.8009], ["O", "1a", 0.8243, 0.2712, 0.2002], ["O", "1a", 0.9148, 0.5263, 0.5032]], "relaxed_in": "r²SCAN+U (U = 1.7 eV on Mn)", "starting_structure": "a calculated one from the Alexandria database"}, "ground_state": {"method": "r²SCAN+U", "program": "dft", "energy_above_hull_meV_per_atom": 45, "magnetic_order": "ferrimagnetic", "kind_of_order_is_decided_in_this_method": false}, "notes_on_the_results": {"notes": ["With 2% less and more volume (steps of 0.02 in ln V), and the shape and atoms relaxed, in the same magnetic order, the pressure changes by +2.54 and −2.66 GPa, which is a bulk modulus of 130 GPa. Each 1% of volume changes a by 0.39%, b by 0.42% and c by 0.20%, and the angles too.", "The integral of the spin density's size, which is 0.55 μB per atom, changes by −4.01% when squeezed and by +3.14% when stretched, so d ln m/d ln V is 1.79. The net moment doesn't change.", "The remaining notes are on the crystal's structure and ground state.", "The crystal comes out as a metal with its U, which suits insulators: a U favours moments, and an order of charges or orbitals that would open a gap can be missed.", "Spin–orbit coupling takes the ground state's density of states at the Fermi level from 0.26 to 0.32 per eV per atom."]}, "run_times": {"this_property": ["r²SCAN+U relaxation in a fixed cell, 11 runs (20 atoms, 392 k-points, spin-polarised): from 3.5 min (4 steps) to 6.6 min (6 steps) on 16 vCPUs (AMD EPYC), summing to 60 min."]}}